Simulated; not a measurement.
{"formula": "NbFe2B4", "space_group": "Immm", "property": "altermagnetism and spin splitting", "method": {"name": "r²SCAN", "program": "dft", "known_error": "Its classing of a given order agreed with a second analysis for all 137 antiferromagnets in our tests, so it is as sure as the calculated order and structure."}, "notes": ["The remaining notes are on the crystal's structure and ground state.", "r²SCAN puts the magnetic metals Cr, Fe and Co too low in energy beside many of their compounds, so one that has been made can seem unstable, most of all where that element is among its competing phases.", "r²SCAN can give a metal moments that are too large, or that the real one lacks, and can choose the wrong order."], "caution": "The crystal's structure or ground state is in some doubt; see the notes after the results.", "structure": {"cell": {"a": 2.999, "b": 3.187, "c": 12.718}, "sites": [["Nb", "2a", 0, 0, 0], ["Fe", "4j", 0.5, 0, 0.1855], ["B", "4i", 0, 0, 0.4265], ["B", "4j", 0.5, 0, 0.3514]], "relaxed_in": "r²SCAN", "starting_structure": "a calculated one, made by putting other elements into a structure from the Materials Project or the Crystallography Open Database and relaxing it with the learned potential PET-OMat"}, "values": {"is_altermagnet": false, "largest_spin_moment_within_a_sphere_μB": 2.01}, "ground_state": {"method": "r²SCAN", "program": "dft", "energy_above_hull_meV_per_atom": 33, "magnetic_order": "antiferromagnetic"}, "notes_on_the_results": {"notes": ["In the calculated order, spins are opposed in half of the Fe–Fe pairs at 2.73 Å and in none at 3.00 Å. The real crystal's pattern can be another.", "It isn't an altermagnet, since a translation takes one spin's atoms to the other's, which makes the two spins' bands the same at every k-point. None of the orders that were searched is one.", "The remaining notes are on the crystal's structure and ground state.", "In its magnetic order, a distortion shifts atoms by up to 0.01 Å, which is averaged out in the structure that is given."]}}